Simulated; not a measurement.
{"formula": "Pd(AsF6)2", "space_group": "P-1", "property": "refractive index and optical absorption", "method": {"name": "r²SCAN+rVV10 by independent particles, moved to HSE06's gap, without excitons, local fields, phonons or spin–orbit coupling", "program": "dft", "known_error": "We have no test on magnets, and in our tests on 54 other crystals with direct gaps over 1.2 eV, it missed the refractive index measured below the gap by 3% on average."}, "notes": ["In a magnet one shift for all transitions is crude, and those within an ion's own shell, which colour many such crystals, are missing. Local fields would lower the index and the absorption most for light polarised perpendicular to its layers. In our tests on four layered semiconductors, that index less the one within the layers was 0.2 to 0.6 too high, so a large birefringence may be half the real one, and a small one many times too small or of the wrong sign.", "The onsets share the error of HSE06's gap. In our one test on a magnet of a 4d or 5d metal HSE06's gap was about 2 eV wider than the measured one, and in 44 magnetic insulators of 3d metals it missed by 0.7 eV on average.", "The remaining notes are on the crystal's structure and ground state.", "Without a U, the gap in r²SCAN+rVV10 of a compound with moments on an open d shell can be several times too narrow.", "r²SCAN+rVV10 can choose the wrong magnetic order, or give one to a crystal that really has none."], "caution": "Some of these results are doubtful; see the notes after them.", "structure": {"cell": {"a": 4.863, "b": 5.332, "c": 8.385, "alpha": 105.23, "beta": 90.36, "gamma": 117.65}, "sites": [["Pd", "1a", 0, 0, 0], ["As", "2i", 0.2461, 0.487, 0.7352], ["F", "2i", -0.0205, 0.2812, 0.8583], ["F", "2i", 0.0201, 0.732, 0.4386], ["F", "2i", 0.0624, 0.716, 0.7803], ["F", "2i", 0.4203, 0.2711, 0.721], ["F", "2i", 0.4872, 0.2767, 0.357], ["F", "2i", 0.5082, 0.2775, 0.0643]], "relaxed_in": "r²SCAN+rVV10", "starting_structure": "a calculated one from the Materials Cloud three-dimensional crystals database, as copied in the data set Massive Atomic Diversity"}, "values": {"refractive_index_at_long_wavelengths": 1.52, "electronic_permittivity": 2.32, "refractive_index_at_589_nm": 1.54, "refractive_index_at_589_nm_by_polarisation": {"at 5° from c": 1.53, "at 10° from a": 1.54, "at 22° from b": 1.55}, "birefringence_at_long_wavelengths": 0.011, "birefringence_at_589_nm": 0.013, "abbe_number": 54, "onset_of_direct_absorption_at_1_per_μm_eV": 4.35, "onset_above_band_gap_eV": 0.05, "onset_of_direct_absorption_at_10_per_μm_eV": 5.7, "direct_absorption_at_589_nm_per_μm": 0, "efficiency_of_an_ideal_solar_cell_0.5_μm_thick_by_direct_absorption_percent": 0.0}, "ground_state": {"method": "r²SCAN+rVV10", "program": "dft", "energy_above_hull_meV_per_atom": 0, "magnetic_order": "antiferromagnetic"}, "notes_on_the_results": {"notes": ["Every transition is moved up by 1.81 eV, which makes the least direct gap 4.30 eV, as in HSE06. That is also its band gap, to within 0.02 eV.", "The transition across r²SCAN+rVV10's least direct gap is forbidden or nearly so: its Kane energy 2|p|²/m is under 0.01 eV. No transition at that point up to 3.0 eV higher has a mean Kane energy of 1 eV.", "Some polarisation reaches 1 per μm at 4.32 eV, but from 4.74 to 5.00 eV none does, and only at 5.64 eV do they all.", "Up to 11 eV, the mean ε₂, smoothed, has 5 peaks, of which the lowest in energy and the most prominent are 0.18 at 5.2 eV, 0.59 at 5.8 eV, 1.1 at 7.7 eV and 1.3 at 10.2 eV.", "A weaker band lies below the main absorption, and the onset at 1 per μm may be either's."]}, "run_times": {"this_property": ["HSE06 single point with band energies (30 atoms, 24 k-points, bands at 2 k-points, spin-polarised): 14 min on 16 vCPUs (Intel Xeon).", "r²SCAN+rVV10 single point with independent-particle optics, 2 runs (30 atoms, 128 k-points, spin-polarised): 71 s (1 k-point for the optics, 52 empty bands) and 44 min (93 empty bands) on 16 vCPUs (AMD EPYC).", "Together these used 16 vCPU-hours."]}}